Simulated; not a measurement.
{"formula": "C12H24INaO6", "space_group": "R-3", "property": "relaxed structure and formation energy", "method": {"name": "r²SCAN+rVV10", "program": "dft", "known_error": "On molecular and organic crystals with hydrogen in our tests, none with a Hubbard U, it put 14 formation energies 0.1 eV per atom below their measured enthalpies, and made volumes 5% too small, on average. Its competing phases and elements may have used one too. Put on one zero, their energies agreed within 0.13 meV per atom in nine of ten, but about one magnetic run in fifty ended in another state."}, "notes": ["The values with spin–orbit coupling rest on a further run, with no atom moved. All the others leave it out.", "The hull is built from a list of measured and predicted phases of these elements, in the same method. Most of those were relaxed by a learned potential and then loosely by DFT, which in a few left the potential's cell as it was.", "The formation energy leaves out zero-point energy, which matters with so much hydrogen.", "An organic compound can lie far above the hull and still keep, since its bonds change only over high barriers.", "The groups are judged by their atoms' distances, and leave out bonds to metals.", "A label such as H1 counts that element's sites, in the structure's order.", "Our list of phases has no other structure of this formula, so none was compared.", "The gap in r²SCAN+rVV10 is typically 20 to 30% too narrow, by our tests.", "With spin–orbit coupling a gap in r²SCAN+rVV10 is usually too narrow, so it needn't be nearer the real one than the gap without."], "caution": "Some of these results are doubtful; see the notes after them.", "values": {"formation_energy_eV_per_atom": -0.394, "energy_above_hull_meV_per_atom": 199, "cohesive_energy_eV_per_atom": 4.22, "band_gap_eV": 4.87, "gap_is_direct": false, "least_direct_gap_eV": 4.92, "density_g_per_cm3": 1.72, "volume_Å3_per_atom": 9.09, "magnetic_order": "none", "formation_energy_with_spin_orbit_eV_per_atom": -0.393, "band_gap_with_spin_orbit_eV": 4.64, "least_direct_gap_with_spin_orbit_eV": 4.66, "covalent_groups_of_non_metals_per_formula_unit": {"C4H8O2": 3}, "dimensions_of_bonding": 3, "is_polar": false, "nearest_neighbours_Å": {"H–C": 1.09, "C–O": 1.43, "Na–O": 2.32, "H–I": 3.33}, "neighbours": {"Na": "6 O at 2.32 Å [NaO₆ octahedron]", "H1, H2, H3 and H4": "1 C at 1.09 to 1.10 Å", "C1 and C2": "2 H at 1.09 to 1.10 Å (109° apart), 1 O at 1.43 Å and 1 C at 1.51 Å (O–C–C 110°)", "O": "2 C at 1.43 Å (110° apart) and 1 Na at 2.32 Å", "I": "6 H at 3.33 Å"}, "lowest_mixture_of_other_formulas": [{"formula": "CH4", "space_group": "I-43m", "share_of_atoms": 0.341, "formation_energy_eV_per_atom": -0.258, "structure_is_from": "the Materials Project"}, {"formula": "H2O", "space_group": "R-3", "share_of_atoms": 0.273, "formation_energy_eV_per_atom": -1.067, "structure_is_from": "the Materials Project"}, {"formula": "C", "share_of_atoms": 0.204}, {"formula": "NaI·2H2O", "space_group": "P-1", "share_of_atoms": 0.182, "formation_energy_eV_per_atom": -1.175, "structure_is_from": "the Materials Project"}], "energy_above_that_mixture_meV_per_atom": 199}, "measured": ["Measured at an unlisted temperature: a = 10.827 Å and c = 12.472 Å (Belsky and Maslennikova, Acta Crystallographica C, 1999; COD 2008611). The relaxed volume is 5.2% smaller. In the measured cell, the relaxed fractional coordinates put every atom but H within 0.04 Å of its measured place, and every H within 0.20 Å. A measured place of H is often rough, above all where it was found with X-rays, which hardly see H and put it too near the atom that it is bonded to.", "Measured: volume 9.59 Å³/atom (293 K, diffraction)."], "structure": {"cell": {"a": 10.627, "c": 12.274}, "sites": [["Na", "3a", 0, 0, 0], ["H", "18f", -0.0008, 0.4863, 0.305], ["H", "18f", 0.0159, 0.8857, 0.2509], ["H", "18f", 0.0315, 0.7316, 0.2143], ["H", "18f", 0.0216, 0.7528, 0.7202], ["C", "18f", 0.0149, 0.5262, 0.3885], ["C", "18f", 0.0411, 0.2225, 0.7852], ["O", "18f", 0.0769, 0.2079, 0.8951], ["I", "3b", 0, 0, 0.5]], "relaxed_in": "r²SCAN+rVV10", "before_relaxation": {"source": "a measured one from the Crystallography Open Database", "space_group": "R-3", "cell": {"a": 10.827, "c": 12.472}, "sites": [["Na", "3a", 0, 0, 0], ["H", "18f", 0.002, 0.492, 0.319], ["H", "18f", 0.0063, 0.8697, 0.2427], ["H", "18f", 0.0153, 0.7337, 0.2157], ["H", "18f", 0.035, 0.762, 0.732], ["C", "18f", 0.0158, 0.5263, 0.3909], ["C", "18f", 0.0439, 0.2252, 0.7864], ["O", "18f", 0.0783, 0.2107, 0.8948], ["I", "3b", 0, 0, 0.5]]}}, "notes_on_the_results": {"notes": ["DFT reaches this structure both by itself and after a learned potential has taken the relaxation's first steps. No distortion of lower symmetry was looked for, except any that an order of spins or orbitals brings, so the crystal may be unstable against one.", "Its volume ends 5% smaller than in the measured structure from which it began.", "The formation energy is relative to bcc Na, H₂ molecules, graphite, O₂ molecules and solid I₂.", "No moments survive from a start with parallel spins.", "The band gap is indirect, from the zone-boundary point k = (0.5, 0, 0.5) to Γ. The least direct gap lies at Γ. Here k is in the reciprocal axes of the conventional cell."]}, "run_times": {"relaxation_and_ground_state": ["The learned potential PET-MAD, first guess at the structure, which DFT may not use (44 atoms): 29 s on 4 vCPUs (AMD EPYC).", "r²SCAN+rVV10 single point, 3 runs (44 atoms, 3×3×3 k-mesh): from 8 s (spin-polarised) to 11 s on 16 vCPUs (AMD EPYC), summing to 28 s.", "r²SCAN+rVV10 relaxation, 4 runs (44 atoms): from 6 s (3×3×3 k-mesh, 3 steps) to 13 s (3×3×3 k-mesh, 9 steps) on 16 vCPUs, summing to 41 s.", "r²SCAN+rVV10 single point with band energies, 2 runs (44 atoms, 3×3×3 k-mesh): 6 s (bands at 10 k-points) and 8 s (bands at 27 k-points) on 16 vCPUs (AMD EPYC).", "r²SCAN+rVV10+SOC single point with band energies, 2 runs (44 atoms, 3×3×3 k-mesh): 14 s (bands at 8 k-points) and 17 s (with a search for the band edges over many further k-points) on 16 vCPUs (AMD EPYC).", "Together these used 32 vCPU-minutes."]}}